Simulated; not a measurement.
{"formula": "MnNi2CuN", "space_group": "P4/mmm", "property": "magnetocrystalline anisotropy and orbital moments", "method": {"name": "r²SCAN with spin–orbit coupling, in the projected form, by second variation, summed by tetrahedra", "program": "dft", "known_error": "On 20 ferromagnetic metals in our tests, given their measured structures and orders, it had the measured easy direction for 16 and the anisotropy constant within a factor of two for 10, but another order can reverse its sign. r²SCAN has no unique form for spins that can tilt. On 60 random magnets with small cells, in the DFT code but with smearing, older PAW data and coarser k-meshes, the spin–orbit part in its multicollinear form, which we trust less, differed from the projected form's by a median of 21%, and had the other sign for 6. In the projected form, second variation came within 10% of self-consistent runs for 56 of the 58 of those that had both."}, "notes": ["In the calculated order, spins are opposed in all of the Mn–Mn pairs at 3.75 Å and in none at 3.82 Å. The real crystal's pattern can be another.", "The anisotropy is for 0 K, and includes the dipolar energy. We haven't tested the orbital moments against measurements.", "The remaining notes are on the crystal's structure and ground state.", "r²SCAN can give a metal moments that are too large, or that the real one lacks, and can choose the wrong order."], "values": {"anisotropy_constant_MJ_per_m3": -1.27, "anisotropy_energy_meV_per_magnetic_atom": -0.42, "easy_plane_at_right_angles_to": "c", "direction_is_clear_of_the_k_point_error": true, "orbital_moments_μB": {"spins along c": {"Mn": 0.009}, "spins along a": {"Mn": 0.007}}}, "structure": {"cell": {"a": 3.747, "c": 3.819}, "sites": [["Mn", "1a", 0, 0, 0], ["Ni", "2e", 0, 0.5, 0.5], ["Cu", "1c", 0.5, 0.5, 0], ["N", "1b", 0, 0, 0.5]], "relaxed_in": "r²SCAN", "starting_structure": "a calculated one from the Alexandria database"}, "ground_state": {"method": "r²SCAN", "program": "dft", "energy_above_hull_meV_per_atom": 56, "magnetic_order": "antiferromagnetic"}, "notes_on_the_results": {"notes": ["Spin–orbit coupling is added to the collinear state by second variation. In r²SCAN the spin moments within atomic spheres are Mn ±3.08, N ±0.09 μB.", "The spins lie in the plane at right angles to c. Along c they cost 0.42 meV per magnetic atom more, so K = −1.27 MJ/m³, to within about 0.02 from the k-points and how they are summed.", "In meV per magnetic atom, the energy along a less that along c is made of −0.45 from spin–orbit coupling in second variation with smearing, −0.02 from removing the smearing and +0.04 from the dipolar fields between the atoms (without a sample's shape). Half the change in each element's spin–orbit energy is Mn −0.45, Ni −0.04, Cu +0.04, N +0.00. That splits what two elements cause together equally between them, and would add up to the first part if second order were exact.", "Orbital moments are means over a site's atoms, projected on orthogonalised (Löwdin) atomic orbitals, in second variation, and positive where parallel to the atom's spin.", "The dipolar part is summed over the spin density of the run without spin–orbit coupling. It leaves out each atom's field on itself, taking an atom to be all the points that lie nearest to it. With touching spheres as the atoms, it would be +0.01 meV per magnetic atom, in place of +0.04.", "In its projected form, r²SCAN sees the spin density only along the direction that is being tested, so a tilt of the spins away from that direction has no exchange field.", "The finest k-mesh has 3,456 points. The directions' energies are summed on it by tetrahedra, which have no smearing but converge more slowly with the k-mesh. The density, the spin and orbital moments and the elements' shares have a Gaussian smearing of 0.1 eV. The PAW data and the cutoff, of 561 eV, are the defaults of the DFT code."]}, "run_times": {"this_property": ["r²SCAN single point (10 atoms, 432 k-points, spin-polarised): 77 s on 4 vCPUs (Intel Xeon).", "NumPy and SciPy, dipolar sum over the spin density: 12 s on 4 vCPUs (Intel Xeon).", "r²SCAN single point with force-theorem magnetic anisotropy, continued from the converged state (10 atoms, 432 k-points, 3,456-point k-mesh for the non-self-consistent bands, spin-polarised): 9.4 min on 4 vCPUs (Intel Xeon).", "Together these used 44 vCPU-minutes."]}}